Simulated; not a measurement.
{"formula": "CaMgSi2O6", "space_group": "C2/c", "property": "point defect", "of": {"defect": "interstitial H"}, "method": {"name": "HSE06 supercell at one k-point, with the atoms held where r²SCAN left them after a search in PBEsol, and corrected for its size", "program": "VASP 6.6.1, with our DFT code for the band gap and the permittivities, and pydefect 0.10.1 for the correction", "known_error": "Hydrogen's levels were 0.09 eV from measured ones on average in eight semiconductors, though in wide gaps it came out deep where a shallow state is also seen."}, "notes": ["Charges from +1 to −1 were calculated, in a supercell of 80 atoms whose images lie 9.8 Å apart. There, at one mean-value k-point, away from Γ, VASP relaxed eleven defect structures with PBEsol, and then, with r²SCAN, the best at each charge that the defect held. A relaxation stops, often at its first step in the second functional, once it is predicted to gain under 4 meV more in the first or 8 meV in the second, and that gain is counted. One that runs out of steps may have up to 50 meV left. The size correction (after Kumagai and Oba) uses a static permittivity of 7.3 to 9.5 by axis.", "Only its likeliest places were calculated, so a lower one may have been missed. Only the nearest neighbours are listed, so longer bonds may be left out.", "The remaining notes are on the crystal's structure and ground state.", "The gap in r²SCAN is typically 20 to 30% too narrow, by our tests."], "caution": "Some of these results are doubtful; see the notes after them.", "structure": {"cell": {"a": 9.759, "b": 8.907, "c": 5.26, "beta": 105.98}, "sites": [["Ca", "4e", 0, 0.1993, 0.25], ["Mg", "4e", 0, 0.5913, 0.25], ["Si", "8f", 0.2136, 0.0935, 0.7691], ["O", "8f", 0.1157, 0.4123, 0.1425], ["O", "8f", 0.1382, 0.2505, 0.6798], ["O", "8f", 0.1494, 0.0174, 0.0028]], "relaxed_in": "r²SCAN", "starting_structure": "a measured one from the Crystallography Open Database"}, "values": {"host_band_gap_eV": 7.01, "stable_charges": [1, -1], "transition_levels": [{"charges": "+1/-1", "above_valence_band_eV": 4.79, "below_conduction_band_eV": 2.22}]}, "ground_state": {"method": "r²SCAN", "program": "our DFT code", "energy_above_hull_meV_per_atom": 0, "magnetic_order": "none"}, "notes_on_the_results": {"notes": ["VASP then ran HSE06 on three of the defect's structures and on the perfect cell, with the atoms held. Those are the states that were stable in r²SCAN or might become so, and the hybrid hasn't tested any other charge. The valence-band top is the perfect cell's highest level, moved by r²SCAN's step from its k-point to the true top, and the gap of 7.0 eV is HSE06's by our DFT code.", "As the Fermi level rises through the gap, the defect's charge goes from +1 to −1. (+1/−1) lies 4.79 eV above the valence-band top and 2.22 eV below the conduction-band bottom. It takes more than one electron at once (negative U), and there the charge 0 lies 1.02 eV higher.", "Counting from the valence-band top, the study from r²SCAN's energies, in the same gap, has (+1/−1) at 4.73 eV.", "At a charge of +1, it has 1 O at 0.96 Å. At a charge of −1, it has 2 Si at 1.58 to 1.61 Å.", "HSE06 often makes so wide a gap too narrow, by a few tenths of an eV or, in the widest, by over 2 eV, so levels may lie further from one edge or both than is given, and one just inside the true gap may be missed.", "The remaining notes are on the crystal's structure and ground state.", "Learned potentials relaxed some other structures of this formula and put them higher, and DFT didn't calculate them, so one may still be lower."]}, "run_times": {"this_property": ["Our DFT code, r²SCAN single point (20 atoms, 45 k-points): 6 s on 4 vCPUs (AMD EPYC).", "Our DFT code, HSE06 single point (20 atoms, 30 k-points): 35 s on 16 vCPUs (AMD EPYC).", "Our DFT code, r²SCAN single point with band energies (20 atoms, 90 k-points, bands at 4 k-points): 21 s on 4 vCPUs (AMD EPYC).", "Our DFT code, r²SCAN DFPT Γ-point phonons, permittivity and Born charges with their ground state (20 atoms, 45 k-points, further k-points of its own for the field's response): 82 s on 16 vCPUs (Intel Xeon).", "pydefect, finite-size charge corrections, 13 runs: 2 to 4 s each on 4 vCPUs (AMD EPYC), summing to 37 s.", "Its runs, timed or not, include those on the perfect crystal, and the semilocal search for the defect's structures."]}}